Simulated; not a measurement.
{"formula": "BaN2", "space_group": "C2/c", "property": "core-level shift in X-ray photoemission", "of": {"line": "Ba 3d", "reference": "barium, in space group 229"}, "method": {"name": "r²SCAN without spin–orbit coupling, with a core electron lifted to the Fermi level on one atom in a supercell of 24 atoms, and the valence electrons relaxed (ΔSCF). Our own script subtracts the reference crystal's result", "program": "VASP 6.6.1", "known_error": "Our only tests on magnets were ten lines of Fe, Co, Ni, NiO, Co₃Sn₂S₂, CuBi₂O₄ and VN (to which r²SCAN gives moments), of which divalent Cu's lay 1.5 eV below the measured one, and the others from 0.7 below to 0.4 above, while in ionic oxides without moments most lines were about 1 eV too high."}, "notes": ["The spins were started in the crystal's antiferromagnetic order. The reference, barium, is calculated with no moments allowed, so any shift includes what the moments themselves do.", "A positive shift is a higher binding energy than the reference's. The initial-state part is from the level's depth in the ground state, and the screening part is positive where the hole is screened less well than in the reference. Satellites, vibrations and surfaces are left out.", "The level's depth is from the crystal's own cell, and the screening part from two runs of the supercell with the same settings, with the hole and without. There the hole's atom is a species of its own, and the others may have softer PAW files.", "The reference was calculated at its measured structure.", "The remaining notes are on the crystal's structure and ground state.", "r²SCAN makes azides too stable beside N₂. So an azide can seem stable though the real one would release energy by giving off N₂."], "caution": "The crystal's structure or ground state is in some doubt; see the notes after the results.", "values": {"binding_energy_from_the_fermi_level_eV": 779.78, "binding_energy_shift_eV": -0.72, "initial_state_part_eV": -1.35, "screening_part_eV": 0.64, "counted_from": "the Fermi level", "reference_counted_from": "the Fermi level"}, "structure": {"cell": {"a": 7.162, "b": 4.406, "c": 7.324, "beta": 105.28}, "sites": [["Ba", "4e", 0, 0.1989, 0.25], ["N", "8f", 0.2033, 0.3552, 0.9546]], "relaxed_in": "r²SCAN", "starting_structure": "a measured one from the Crystallography Open Database"}, "ground_state": {"method": "r²SCAN", "program": "our DFT code", "energy_above_hull_meV_per_atom": 0, "magnetic_order": "antiferromagnetic"}, "notes_on_the_results": {"notes": ["The remaining notes are on the crystal's structure and ground state.", "An estimate puts this formula's other structure higher. It rests on a stored DFT result in our DFT code's r²SCAN.", "Only some starts reach its moments, and DFT often gives such a metal moments that the real one lacks, so this one's may not be real.", "In its magnetic order, a distortion strains the crystal by up to 0.3%, which is averaged out in the structure that is given."]}, "run_times": {"this_property": ["VASP, r²SCAN ground state with its core levels, 2 runs: 29 s (1 atom, 15×15×15 k-mesh) and 12 min (12 atoms, 432 k-points, spin-polarised) on 16 vCPUs (Intel Xeon).", "VASP, r²SCAN ΔSCF core-level binding energy from a ground state and a core-hole run, 2 runs: 5.8 min (27 atoms, 3×3×3 k-mesh) and 18 min (24 atoms, 4×4×4 k-mesh, spin-polarised) on 16 vCPUs (AMD EPYC).", "Together these used 9.5 vCPU-hours.", "Its runs, timed or not, include those on its reference."]}}